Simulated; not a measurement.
{"formula": "La6BiP2Te3", "space_group": "C2/m", "property": "orbital make-up of the electronic states", "method": {"name": "r²SCAN+rVV10, with Löwdin's projections of the states", "program": "our DFT code", "known_error": "In our tests on 61 crystals, our DFT code and VASP agreed within 0.05 eV on a centre and 1 point on a share nine times in ten, but another choice of orbitals often changes a share by 10 to 60% of itself, and typically moves a centre by 0.1 eV, or by 0.3 for an early metal's d and 0.7 for a metal's p."}, "notes": ["Our DFT code projects the states on free atoms' orbitals, made orthogonal by Löwdin's method, and our own script averages over energy, so counts and shares are approximate.", "A shell's centre is the mean energy of the middle 80% of its filled states, over all its element's atoms, and its marks are the means around their 10% and 90% points. Its count includes its share of the bonds, so a formally empty shell has one too.", "Energies are from the Fermi level, and states are counted down to −12 eV, or −17 for La 5d, Bi 6s, Bi 6p, P 3p, Te 5s and Te 5p. A shell may have gaps between its marks, so its centre is a mean and needn't be a level. Weight in a distant band can pull a mark far out, and the centre too.", "Densities of states are of both spins, and are converged to about 5%, except beside narrow peaks and in dips. Those at the Fermi level are averaged over about 0.1 eV, so beside a steep edge they take in its tail.", "The rest of the states lies in shells that aren't named, such as most elements' outer s, or in no orbital, as between the atoms. Most metals' empty p shells aren't projected on, so their neighbours' counts and shares take in part of that weight.", "The d shell of La is wide enough to take in part of the neighbours' states, so its weight in the filled states and at the Fermi level can be too high.", "The f shell of La is empty in the free atom, so its count is mixed in from other states, and its weight in the filled states and at the Fermi level depends much on the projection.", "These states are calculated without spin–orbit coupling, which would split Bi 6p and Te 5p."], "values": {"filled_shells": {"La 5d": {"electrons_per_atom": 2.1, "centre_eV": null, "lower_mark_eV": null, "upper_mark_eV": -0.3}, "La 4f": {"electrons_per_atom": 0.2, "centre_eV": -2.18, "lower_mark_eV": -4.9, "upper_mark_eV": -0.2}, "Bi 6s": {"electrons_per_atom": 1.5, "centre_eV": -10.75, "lower_mark_eV": -10.8, "upper_mark_eV": -10.7}, "Bi 6p": {"electrons_per_atom": 3.6, "centre_eV": -2.18, "lower_mark_eV": -3.4, "upper_mark_eV": -1.6}, "P 3p": {"electrons_per_atom": 3.8, "centre_eV": -2.65, "lower_mark_eV": -3.5, "upper_mark_eV": -2.3}, "Te 5s": {"electrons_per_atom": 1.6, "centre_eV": -11.83, "lower_mark_eV": -12.1, "upper_mark_eV": -11.5}, "Te 5p": {"electrons_per_atom": 4.4, "centre_eV": -3.55, "lower_mark_eV": -4.4, "upper_mark_eV": -2.4}}, "states_at_the_fermi_level_per_eV_per_atom": 0.38, "mean_states_per_eV_per_atom_in_ranges_from_the_fermi_level": {"−1.5 to 0 eV": 0.18, "−0.3 to 0 eV": 0.43, "0 to 0.3 eV": 0.32, "0 to 1.5 eV": 0.85}, "shares_at_the_fermi_level_percent": {"La 5d": 78, "La 4f": 10, "Te 5p": 4, "Bi 6p": 2, "P 3p": 2, "the rest": 4}, "states_at_the_fermi_level_per_eV_per_atom_of_its_element": {"La 5d": 0.59, "La 4f": 0.079, "Bi 6s": 0.002, "Bi 6p": 0.091, "P 3p": 0.038, "Te 5s": 0.002, "Te 5p": 0.059}}, "structure": {"cell": {"a": 19.668, "b": 4.446, "c": 9.079, "beta": 104.25}, "sites": [["La", "4i", 0.1702, 0, 0.1139], ["La", "4i", 0.175, 0, 0.5663], ["La", "4i", 0.4869, 0, 0.7424], ["Bi", "2a", 0, 0, 0], ["P", "4i", 0.3309, 0, 0.6634], ["Te", "2c", 0, 0, 0.5], ["Te", "4i", 0.3383, 0, 0.1664]], "relaxed_in": "r²SCAN+rVV10", "starting_structure": "a calculated one from the Alexandria database"}, "ground_state": {"method": "r²SCAN+rVV10", "program": "our DFT code", "energy_above_hull_meV_per_atom": 18, "magnetic_order": "none"}, "notes_on_the_results": {"notes": ["Part of La 5d lies far down, among the s bands, which pull its lower mark down to −8.1 eV, and can pull its centre too, which comes out at −2.84 eV, so neither is given as a value.", "Within 1.5 eV of the Fermi level the density of states, per eV and atom and averaged over about 0.1 eV, is highest (2.68) at the upper end of that range. Within 1.5 eV of the Fermi level it is lowest (0.010) at −1.10 eV."]}, "run_times": {"this_property": ["Our DFT code, r²SCAN+rVV10 single point with density of states (12 atoms, 256 k-points, 1,800-point k-mesh for the density of states): 2.2 min on 16 vCPUs (AMD EPYC)."]}}